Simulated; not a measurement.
{"formula": "Am2Nb2O7", "space_group": "Cmc2_1", "property": "plasma frequency and Fermi velocity", "method": {"name": "r²SCAN", "program": "The DFT code and BoltzTraP2 26.3.1", "known_error": "In our tests on 28 metals, its plasma frequencies missed the measured ones by 13% in the median and were mostly too high, most of all in the magnets Fe and FeSn, at 1.7 and 2.6 times the measured."}, "notes": ["BoltzTraP2 interpolated the bands from 4361 irreducible k-points. The sums over the Fermi surface are at 300 K, without spin–orbit coupling. The plasma frequency is Drude's, unscreened. All electrons are taken to have one mean free path λ, which isn't calculated. Correlations that make electrons heavier are left out.", "In reality an actinide's 5f bands are much changed by spin–orbit coupling and by correlation, which are left out, so these figures are only a rough guide wherever those bands reach the Fermi level.", "These are the figures of the magnetic order that is given, and can change much with that order.", "The remaining notes are on the crystal's structure and ground state.", "Nearly all the compounds of Am from which the hull is built are copies of like elements' compounds, so a missing competing phase is likelier than usual.", "A partly filled 5f shell has several states in r²SCAN, and a calculation can end in one that is up to 0.1 eV per atom above the lowest, with another gap and another ranking of the magnetic orders. In our tests against measurement, r²SCAN bound trivalent americium too weakly, by about 0.8 eV for each Am atom, and tetravalent by 0.4. So it can make americium divalent where it really isn't.", "The ground state's moments on americium are the spins alone, without the orbital moments that spin–orbit coupling brings. In trivalent americium, the usual kind, the orbital moment cancels the spin, so americium may really have no moment.", "r²SCAN puts the filled 5f levels of americium too high and the empty ones too low, which can close a gap.", "Without a U, r²SCAN can turn an insulating oxide or halide with moments into a metal.", "r²SCAN can give a metal moments that are too large, or that the real one lacks, and can choose the wrong order."], "caution": "Some of these results are doubtful; see the notes after them.", "values": {"plasma_frequency_eV": 1.2, "rms_fermi_velocity_1e5_m_per_s": 1.1, "resistivity_times_mean_free_path_1e-16_ohm_m2": 59.8, "lowest_plasma_frequency_eV": 0.16, "highest_plasma_frequency_eV": 1.95, "resistivity_times_mean_free_path_along_best_axis_1e-16_ohm_m2": 31.9, "resistivity_times_mean_free_path_along_worst_axis_1e-16_ohm_m2": null}, "structure": {"cell": {"a": 4.016, "b": 26.756, "c": 5.601}, "sites": [["Am", "4a", 0, 0.0602, 0], ["Am", "4a", 0, 0.2131, 0.4286], ["Nb", "4a", 0, 0.3401, 0.4559], ["Nb", "4a", 0, 0.4466, 0.9693], ["O", "4a", 0, 0.0497, 0.4653], ["O", "4a", 0, 0.1561, 0.9705], ["O", "4a", 0, 0.2847, 0.6837], ["O", "4a", 0, 0.2942, 0.1925], ["O", "4a", 0, 0.3916, 0.7339], ["O", "4a", 0, 0.4046, 0.2565], ["O", "4a", 0, 0.4909, 0.6636]], "relaxed_in": "r²SCAN", "starting_structure": "a guess, made by putting other elements into another crystal's structure, with its cell estimated from like compounds, by learned potentials and a fit to DFT's volumes"}, "ground_state": {"method": "r²SCAN", "program": "dft", "energy_above_hull_meV_per_atom": 8, "magnetic_order": "antiferromagnetic", "kind_of_order_is_decided_in_this_method": false}, "notes_on_the_results": {"notes": ["The plasma frequency is 1.95 eV along a, 0.70 along c and 0.16 along b, with a root mean square of 1.20. On their own k-mesh, these sums have 0.62 states per eV and atom at the Fermi level.", "The resistivity times λ is 31.9 × 10⁻¹⁶ Ω m² along a, 54.7 along c and 2000 along b, with a harmonic mean of 59.8. A product of over 999 isn't given as a value, since it is only rough, and the k-mesh's noise can make it far too low.", "A plasma frequency under 0.2 eV may be mostly the k-mesh's noise.", "The remaining notes are on the crystal's structure and ground state.", "The magnetic order is undecided, since the lowest states are too close to rank with confidence.", "Spin–orbit coupling takes the ground state's density of states at the Fermi level from 0.52 to 0.66 per eV per atom."]}, "run_times": {"this_property": ["r²SCAN single point with band energies, 17 runs (22 atoms, 405 k-points, spin-polarised): from 7.3 min (bands at 320 k-points) to 21 min (bands at 623 k-points) on 16 vCPUs (Intel Xeon), summing to 3.9 h.", "BoltzTraP2, band interpolation and Boltzmann transport, 4 runs (22 atoms, 24 bands): from 6 s (95 irreducible k-points) to 21 s (1,498 irreducible k-points) on 4 vCPUs (AMD EPYC), summing to 42 s.", "BoltzTraP2, band interpolation and Boltzmann transport (22 atoms, 24 bands, 4,361 irreducible k-points): 55 s on 32 vCPUs (AMD EPYC).", "Together these used 63 vCPU-hours."]}}